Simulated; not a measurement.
{"formula": "Ag3FeF7", "space_group": "Cmmm", "property": "relaxed structure and formation energy", "method": {"name": "r²SCAN+U (U = 2.5 eV on Fe)", "program": "dft", "known_error": "On oxides and halides with a U in our tests, it missed measured formation enthalpies by 0.03 eV per atom and volumes by 1% on average. Its competing phases and elements may have used one too. Put on one zero, their energies agreed within 0.13 meV per atom in nine of ten, but about one magnetic run in fifty ended in another state."}, "notes": ["A learned potential took the relaxation's first steps, and DFT finished it. No distortion of lower symmetry was looked for, except any that an order of spins or orbitals brings, so the crystal may be unstable against one.", "The hull is built from a list of measured and predicted phases of these elements, in the same method. Most of those were relaxed by a learned potential and then loosely by DFT, which in a few left the potential's cell as it was.", "The energies of the metals with a U, and of O₂, F₂ and Cl₂, each have a shift that is fitted to measured formation enthalpies.", "In our tests on fluorides of Cr and Co, the method favoured the metal's higher valence by about 0.2 eV per metal atom, which bears on the energy above the hull.", "A label such as Ag1 counts that element's sites, in the structure's order.", "The formation energy is relative to fcc Ag, Fe's fitted energy and F₂'s fitted energy.", "Our list of phases has no other structure of this formula, so none was compared.", "r²SCAN+U can choose the wrong magnetic order, or give one to a crystal that really has none."], "caution": "Some of these results are doubtful; see the notes after them.", "structure": {"cell": {"a": 7.46, "b": 10.677, "c": 3.904}, "sites": [["Ag", "2a", 0, 0, 0], ["Ag", "4f", 0.25, 0.25, 0.5], ["Fe", "2b", 0.5, 0, 0], ["F", "2c", 0.5, 0, 0.5], ["F", "4j", 0, 0.1453, 0.5], ["F", "8p", 0.1854, 0.3747, 0]], "relaxed_in": "r²SCAN+U (U = 2.5 eV on Fe)", "before_relaxation": {"source": "a guess, made by putting other elements into another crystal's structure, and relaxing or resizing it with learned potentials", "space_group": "Cmmm", "cell": {"a": 7.497, "b": 10.663, "c": 3.869}, "sites": [["Ag", "2a", 0, 0, 0], ["Ag", "4f", 0.25, 0.25, 0.5], ["Fe", "2b", 0.5, 0, 0], ["F", "2c", 0.5, 0, 0.5], ["F", "4j", 0, 0.1446, 0.5], ["F", "8p", 0.186, 0.3756, 0]]}}, "values": {"formation_energy_eV_per_atom": -1.769, "energy_above_hull_meV_per_atom": 2, "band_gap_eV": 0.0, "states_at_fermi_level_per_eV_per_atom": 0.31, "unenhanced_sommerfeld_coefficient_mJ_per_K2_per_mol_of_atoms": 0.72, "density_g_per_cm3": 5.47, "volume_Å3_per_atom": 14.13, "magnetic_order": "antiferromagnetic", "kind_of_order_is_decided_in_this_method": true, "net_moment_μB_per_formula_unit": 0.0, "dimensions_of_bonding": 3, "is_polar": false, "nearest_neighbours_Å": {"Fe–F": 1.92, "Ag–F": 2.17}, "neighbours": {"Ag1": "8 F (4 at 2.49 and 4 at 2.70 Å) [AgF₈ cube]", "Ag2": "6 F (2 at 2.17 and 4 at 2.41 Å) [AgF₆ octahedron, uneven bonds, angles 72 to 108°]", "Fe": "6 F (4 at 1.92 and 2 at 1.95 Å) [FeF₆ octahedron]", "F1": "2 Fe at 1.95 Å (180° apart)", "F2": "4 Ag (2 at 2.17 and 2 at 2.49 Å, the nearest two 118° apart)", "F3": "1 Fe at 1.92 Å and 3 Ag (2 at 2.41 and 1 at 2.70 Å)"}, "shortest_distances_of_other_pairs_Å": {"Ag–Ag": 3.73, "Ag–Fe": 3.73, "Fe–Fe": 3.9}, "lowest_mixture_of_other_formulas": [{"formula": "Ag2FeF5", "space_group": "Immm", "share_of_atoms": 0.727, "formation_energy_eV_per_atom": -1.932, "structure_is_by_analogy": true}, {"formula": "AgF2", "space_group": "Pbca", "share_of_atoms": 0.273, "formation_energy_eV_per_atom": -1.342, "structure_is_from": "the Materials Project"}], "energy_above_that_mixture_meV_per_atom": 2}, "notes_on_the_results": {"notes": ["The states at the Fermi level are averaged over about 0.1 eV. Its bands overlap so little that this average may be what gives it most of them, so they and the Sommerfeld coefficient are only rough.", "Through its 8 F, Ag1 shares edges with 10 Ag and 2 Fe. Through its 6 F, Ag2 shares edges with 6 Ag, and corners with 2 Ag (Ag–F–Ag 118°) and 4 Fe. Through its 6 F, Fe shares edges with 2 Ag, and corners with 8 Ag and 2 Fe (Fe–F–Fe 180°).", "The relaxed crystal is itself among the listed phases, one built by analogy with a form of Ag₂NiFeF₇.", "In its magnetic order, a distortion strains the crystal by up to 1.3% and shifts atoms by up to 0.06 Å, which is averaged out in the structure that is given.", "Occupations of the d shells' natural orbitals, out of 1 for each spin, with U = 2.5 eV on Fe: Fe, majority 0.99 × 5 and minority 0.22, 0.19, 0.09, 0.08 × 2.", "The electrons with a U may settle in several states, and this is the lowest that a search found in this cell.", "Any gap is under 0.05 eV, as the valence and conduction bands touch or nearly do. They are at most 0.02 eV apart.", "The crystal comes out as a metal with its U, which suits insulators: a U favours moments, and an order of charges or orbitals that would open a gap can be missed."]}, "run_times": {"relaxation_and_ground_state": ["The learned potential PET-OMat, first guess at the structure, which DFT may not use (11 atoms): 8 s on 4 vCPUs (Intel Xeon).", "r²SCAN+U single point, 19 runs (spin-polarised): from 10 s (11 atoms, 54 k-points) to 42 s (22 atoms, 60 k-points, light settings) on 4 vCPUs (AMD EPYC), summing to 6.0 min.", "r²SCAN+U single point, 3 runs (22 atoms, 4×4×4 k-mesh, spin-polarised, light settings): 9 to 12 s each on 16 vCPUs (AMD EPYC), summing to 32 s.", "r²SCAN+U search for the lowest filling of the orbitals, 3 runs (spin-polarised, light settings): from 14 s (22 atoms, 2×2×2 k-mesh) to 43 s (11 atoms, 16 k-points) on 4 vCPUs (AMD EPYC), summing to 98 s.", "r²SCAN+U relaxation, 5 runs (spin-polarised): from 17 s (11 atoms, 600 k-points, 2 steps) to 83 s (22 atoms, 300 k-points, 8 steps) on 16 vCPUs (AMD EPYC), summing to 3.2 min.", "r²SCAN+U single point (11 atoms, 120 k-points, light settings): 16 s on 4 vCPUs (AMD EPYC).", "r²SCAN+U single point with band energies (22 atoms, 300 k-points, bands at 241 k-points, spin-polarised): 84 s on 16 vCPUs (AMD EPYC).", "Together these used 1.9 vCPU-hours."]}}